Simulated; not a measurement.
{"formula": "Na2LiPdF6", "space_group": "P2_1/c", "property": "orbital make-up of the electronic states", "method": {"name": "r²SCAN, with Löwdin's projections of the states", "program": "our DFT code", "known_error": "In our tests on 61 crystals, our DFT code and VASP agreed within 0.05 eV on a centre and 1 point on a share nine times in ten, but another choice of orbitals often changes a share by 10 to 60% of itself, and typically moves a centre by 0.1 eV, or by 0.3 for an early metal's d and 0.7 for a metal's p."}, "notes": ["Our DFT code projects the states on free atoms' orbitals, made orthogonal by Löwdin's method, and our own script averages over energy, so counts and shares are approximate.", "A shell's centre is the mean energy of the middle 80% of its filled states, over all its element's atoms, and its marks are the means around their 10% and 90% points. Its count includes its share of the bonds, so a formally empty shell has one too.", "What a shell has below the lowest energy that is counted, as in the 2s bands of N, O and F, is left out, so its count can be short.", "Energies are from the valence-band top, and states are counted down to −12 eV. A shell may have gaps between its marks, so its centre is a mean and needn't be a level. Weight in a distant band can pull a mark far out, and the centre too.", "The shares of the highest filled and the lowest empty state are means over any states that are degenerate with them. Those within 0.3 eV can differ, since a flatter band nearby can outweigh that state.", "The rest of the states lies in shells that aren't named, such as most elements' outer s, or in no orbital, as between the atoms. Most metals' empty p shells aren't projected on, so their neighbours' counts and shares take in part of that weight.", "The remaining notes are on the crystal's structure and ground state.", "r²SCAN can choose the wrong magnetic order, or give one to a crystal that really has none."], "caution": "The crystal's structure or ground state is in some doubt; see the notes after the results.", "structure": {"cell": {"a": 5.436, "b": 5.555, "c": 9.186, "beta": 123.54}, "sites": [["Na", "4e", 0.2145, 0.0612, 0.7388], ["Li", "2a", 0, 0, 0], ["Pd", "2d", 0.5, 0, 0.5], ["F", "4e", 0.1243, 0.2159, 0.4419], ["F", "4e", 0.253, 0.7103, 0.4395], ["F", "4e", 0.3696, 0.0446, 0.2554]], "relaxed_in": "r²SCAN", "starting_structure": "a calculated one from the Alexandria database"}, "values": {"filled_shells": {"Pd 4d": {"electrons_per_atom": 7.9, "centre_eV": -3.27, "lower_mark_eV": -6.2, "upper_mark_eV": -1.0}, "F 2p": {"electrons_per_atom": 5.7, "centre_eV": -3.84, "lower_mark_eV": -5.7, "upper_mark_eV": -2.2}}, "shares_within_0.3_eV_of_the_valence_band_top_percent": {"Pd 4d": 50, "F 2p": 47, "the rest": 4}, "shares_within_0.3_eV_of_the_conduction_band_bottom_percent": {"Pd 4d": 54, "F 2p": 41, "the rest": 5}, "shares_of_the_highest_filled_state_percent": {"F 2p": 49, "Pd 4d": 48, "the rest": 3}, "shares_of_the_lowest_empty_state_percent": {"Pd 4d": 54, "F 2p": 41, "the rest": 5}, "other_spins_edge_below_the_valence_band_top_eV": 1.1, "other_spins_edge_above_the_conduction_band_bottom_eV": 0.47, "top_and_bottom_have_opposite_spins": false}, "ground_state": {"method": "r²SCAN", "program": "our DFT code", "energy_above_hull_meV_per_atom": 18, "magnetic_order": "ferromagnetic", "kind_of_order_is_decided_in_this_method": false}, "notes_on_the_results": {"notes": ["The remaining notes are on the crystal's structure and ground state.", "The magnetic order is undecided, since the lowest states are too close to rank with confidence.", "The gap depends on the order: in r²SCAN and on the same k-points, another state, with opposed spins and no net moment, has a gap that is 0.10 eV wider.", "Without a U, the gap in r²SCAN of a compound with moments on an open d shell can be several times too narrow."]}, "run_times": {"this_property": ["Our DFT code, r²SCAN single point with density of states (20 atoms, 100 k-points, 800-point k-mesh for the density of states, spin-polarised): 1.9 min on 16 vCPUs (Intel Xeon)."]}}